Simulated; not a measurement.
{"formula": "Cr2AlC", "space_group": "P6_3/mmc", "property": "surface energy and work function", "of": {"face": "(0 0 0 1)", "terminations": ["Al, with Cr at 2.10 Å beneath it as cut", "Cr, with C at 1.10 Å beneath it as cut"]}, "method": {"name": "r²SCAN on a slab", "program": "dft", "known_error": "In our r²SCAN tests on four faces of Fe and Ni, work functions were 0.25 to 1.0 eV too low, and Fe's mean surface energy matched measurement; other magnets' are untested."}, "notes": ["The slab was started in the crystal's magnetic order, and no other was tried at the face.", "The surface stress is rough: in our test on one face of a metal, it went from 0.8 to 1.9 N/m with the mesh and the thickness.", "The moments are sizes, for each element's outermost atoms, however deep those lie. Each is within a sphere whose radius is about 0.4 of its atom's shortest bond, so a change in that bond at the face changes the value by that alone.", "The cut breaks 42.6 Cr–Al (2.66 to 2.68 Å) bonds per nm², for the two new faces together.", "The slab's two sides differ, so its energy and stress are their means, and any pair of numbers is in the order of the terminations.", "The slab is bare and stoichiometric. A learned potential (PET-OMat) chose its cut and starting positions, from which r²SCAN relaxed it, with its middle held. A reconstruction may have been missed, and no other thickness was tried.", "The remaining notes are on the crystal's structure and ground state.", "r²SCAN can give a metal moments that are too large, or that the real one lacks, and can choose the wrong order."], "caution": "The crystal's structure or ground state is in some doubt; see the notes after the results.", "structure": {"cell": {"a": 2.852, "c": 12.795}, "sites": [["Cr", "4f", "1/3", "2/3", 0.5857], ["Al", "2c", "1/3", "2/3", 0.25], ["C", "2a", 0, 0, 0]], "relaxed_in": "r²SCAN", "starting_structure": "a calculated one from the Materials Project", "slab": {"atoms": 16, "thickness_A": 12.8, "surface_cell": {"a": 2.84, "b": 4.95, "gamma": 90.0}}}, "values": {"mean_surface_energy_J_per_m2": 2.44, "work_function_eV": [4.31, 5.17], "mean_tensile_surface_stress_averaged_over_directions_N_per_m": 0.6, "outer_atoms_move_out_from_slab_middle_A": [{"Al": 0.01}, {"Cr": 0.02}], "moment_within_spheres_of_topmost_atoms_μB": [{"Cr": 1.31}, {"Cr": 2.08}], "their_moment_within_spheres_in_the_crystal_μB": [{"Cr": 1.32}, {"Cr": 1.32}]}, "ground_state": {"method": "r²SCAN", "program": "dft", "energy_above_hull_meV_per_atom": 0, "magnetic_order": "antiferromagnetic"}, "notes_on_the_results": {"notes": ["The remaining notes are on the crystal's structure and ground state.", "In its magnetic order, a distortion strains the crystal by up to 0.2% and shifts atoms by up to 0.04 Å, which is averaged out in the structure that is given."]}, "run_times": {"this_property": ["The learned potential PET-OMat, first guess at the structure, which DFT may not use (16 atoms): 13 s on 4 vCPUs (Intel Xeon).", "The learned potential PET-OMat, screening and relaxations of candidate slabs, 4 runs: from 42 s (at most 96 atoms, 1 face) to 4.6 min (at most 160 atoms, 4 faces) on 16 vCPUs, summing to 8.7 min.", "r²SCAN relaxation in a fixed cell, 3 runs (spin-polarised, cell with vacuum): from 1.7 min (16 atoms, 104 k-points, 6 steps) to 66 min (80 atoms, 21 k-points, 6 steps) on 16 vCPUs (AMD EPYC), summing to 99 min.", "r²SCAN single point, 5 runs (spin-polarised): from 48 s (16 atoms, 1,254 k-points) to 12 min (48 atoms, 95 k-points, cell with vacuum) on 16 vCPUs (AMD EPYC), summing to 19 min.", "r²SCAN single point (80 atoms, 50 k-points, spin-polarised, cell with vacuum): 26 min on 32 vCPUs (AMD EPYC).", "Together these used 48 vCPU-hours.", "These runs were for 3 cuts of its faces together."]}}